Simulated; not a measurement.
{"formula": "Na8Sn4O11", "space_group": "P1", "property": "Mössbauer parameters", "of": {"nucleus": "119Sn"}, "method": {"name": "r²SCAN", "program": "dft", "known_error": "In our tests its isomer shifts missed 27 measured ones by 0.12 mm/s on average, and its splittings were typically a quarter off, and too large for tin(II)."}, "notes": ["The parameters are for atoms at rest. Velocities are for the γ ray of 23.87 keV. The splitting has the sign of eQVzz, for the excited level's tabulated quadrupole moment Q of −132 mb (Stone, IAEA, INDC(NDS)-0833, 2021). A site's number counts its element's sites in the structure's order.", "The isomer shift is against CaSnO₃ or SnO₂, from the density at the nucleus by a straight line that is fitted to the measured shifts of 27 sites. How well it ranks similar crystals hasn't been tested.", "Spin–orbit coupling is left out, which can move the gradients at and beside Sn. In our tests it moved some heavy elements' by next to nothing, and Bi's in Bi₂Se₃ by over half.", "Where the asymmetry is near 1, the signs and Vzz's axis say little.", "The remaining notes are on the crystal's structure and ground state.", "The gap of an oxide of Zn, Cd, In or tetravalent Sn in r²SCAN is often half the real one."], "values": {"sites": {"Sn1": {"isomer_shift_mm_per_s": 0.69, "quadrupole_splitting_mm_per_s": -0.37, "Vzz_1e21_V_per_m2": 3.96, "asymmetry": 0.88, "Vzz_axis": "at 57° to its shortest bond (to O)"}, "Sn2": {"isomer_shift_mm_per_s": 0.28, "quadrupole_splitting_mm_per_s": -0.3, "Vzz_1e21_V_per_m2": 3.47, "asymmetry": 0.48, "Vzz_axis": "at 69° to its shortest bond (to O)"}, "Sn3": {"isomer_shift_mm_per_s": 0.26, "quadrupole_splitting_mm_per_s": -0.25, "Vzz_1e21_V_per_m2": 2.9, "asymmetry": 0.44, "Vzz_axis": "at 61° to its shortest bond (to O)"}, "Sn4": {"isomer_shift_mm_per_s": 1.15, "quadrupole_splitting_mm_per_s": 0.81, "Vzz_1e21_V_per_m2": -9.57, "asymmetry": 0.35, "Vzz_axis": "at 16° to its shortest bond (to O)"}}, "mean_isomer_shift_mm_per_s": 0.6}, "structure": {"cell": {"a": 5.508, "b": 5.779, "c": 9.652, "alpha": 106.75, "beta": 90.25, "gamma": 99.29}, "sites": [["Na", "1a", 0, 0, 0], ["Na", "1a", 0.0059, 0.0171, 0.3182], ["Na", "1a", 0.2583, 0.496, 0.2487], ["Na", "1a", 0.4916, 0.0051, 0.1729], ["Na", "1a", 0.5106, 0.0012, 0.8315], ["Na", "1a", 0.5272, 0.0142, 0.5033], ["Na", "1a", 0.7488, 0.4992, 0.7521], ["Na", "1a", 0.9852, 0.004, 0.681], ["Sn", "1a", 0.2447, 0.4941, 0.5858], ["Sn", "1a", 0.2524, 0.5033, 0.9191], ["Sn", "1a", 0.7514, 0.5026, 0.0867], ["Sn", "1a", 0.771, 0.514, 0.4242], ["O", "1a", 0.1054, 0.7169, 0.1061], ["O", "1a", 0.1504, 0.7131, 0.7901], ["O", "1a", 0.3464, 0.2894, 0.7159], ["O", "1a", 0.3993, 0.29, 0.0303], ["O", "1a", 0.4123, 0.2953, 0.4007], ["O", "1a", 0.5927, 0.7204, 0.6082], ["O", "1a", 0.604, 0.7136, 0.973], ["O", "1a", 0.6549, 0.7175, 0.2867], ["O", "1a", 0.851, 0.291, 0.2133], ["O", "1a", 0.8999, 0.2908, 0.9013], ["O", "1a", 0.9013, 0.2643, 0.5349]], "relaxed_in": "r²SCAN", "starting_structure": "a calculated one from the Open Quantum Materials Database"}, "ground_state": {"method": "r²SCAN", "program": "dft", "energy_above_hull_meV_per_atom": 53, "magnetic_order": "none"}, "notes_on_the_results": {"notes": ["By Löwdin's projections, Sn1's valence shell holds 0.99 s and 1.71 p electrons, of which the p orbital along the axis of Vzz holds 0.57 electrons, and the two across it 0.57 each on average; Sn2's valence shell holds 0.86 s and 1.55 p electrons, of which the p orbital along the axis of Vzz holds 0.52 electrons, and the two across it 0.52 each on average; Sn4's valence shell holds 1.12 s and 1.77 p electrons, of which the p orbital along the axis of Vzz holds 0.75 electrons, and the two across it 0.51 each on average. These counts move charge from anions to cations, so they compare only between sites with like neighbours, and to about 0.03 electron. In our tests such counts followed large changes of a gradient, but not always those of about 10%. In a few test crystals an s electron was worth about +3.6 mm/s of shift, and a p electron −0.4."]}, "run_times": {"this_property": ["r²SCAN single point with electric field gradients (23 atoms, 144 k-points): 31 s on 16 vCPUs (Intel Xeon).", "r²SCAN single point (23 atoms, 144 k-points): 30 s on 16 vCPUs (Intel Xeon).", "Together these used 16 vCPU-minutes."]}}